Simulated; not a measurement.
{"formula": "TlTi2Cl6", "space_group": "C2/m", "property": "electric field gradients and quadrupole couplings", "method": {"name": "r²SCAN+U+rVV10 (U = 1.4 eV on Ti)", "program": "dft", "known_error": "In our tests on 74 crystals, none a known magnet or with a U, 83 quadrupole couplings lay typically 10% from the measured ones, but small ones can be far off, and in four salts with nearly degenerate d orbitals Fe's Mössbauer splittings were mostly 1.6 to 3 times too large."}, "notes": ["The gradients are for atoms at rest. Vzz is the tensor's principal value of largest size. A coupling is the size of eQVzz/h, for the isotope's tabulated quadrupole moment Q (Stone, IAEA, INDC(NDS)-0833, 2021). A site's number counts its element's sites in the structure's order.", "Spin–orbit coupling is left out, which can move the gradients at and beside Tl. In our tests it moved some heavy elements' by next to nothing, and Bi's in Bi₂Se₃ by over half.", "We haven't compared a gradient at Tl with measurement, so the known error doesn't cover it.", "The gradients are those of the magnetic state, whose order, uneven filling of the orbitals or slight distortion can give a site a gradient or an asymmetry that the structure's symmetry forbids. Where it makes a site's atoms differ, the largest is given. An NQR line leaves out the hyperfine field of that order, which would split it.", "The remaining notes are on the crystal's structure and ground state.", "In our tests on five chlorides and bromides, the gap in r²SCAN with a U was up to 1.5 eV too narrow.", "r²SCAN+U+rVV10 can choose the wrong magnetic order, or give one to a crystal that really has none.", "A U can give moments to a compound with one d electron that really has none, as it does the metal SrVO₃, and VO₂, whose ions really pair.", "With a U, an order of the d orbitals can distort a crystal far more than it really does."], "caution": "The crystal's structure or ground state is in some doubt; see the notes after the results.", "values": {"sites": {"Tl": {"Vzz_1e21_V_per_m2": -9.39, "asymmetry": 0.19}, "Ti": {"Vzz_1e21_V_per_m2": 5.3, "asymmetry": 0.75, "isotope": "49Ti", "quadrupole_coupling_size_MHz": 31.6, "highest_NQR_line_MHz": 6.37}, "Cl1": {"Vzz_1e21_V_per_m2": -7.92, "asymmetry": 0.11, "Vzz_axis": "at 89° to its shortest bond (to Ti)", "isotope": "35Cl", "quadrupole_coupling_size_MHz": 15.6, "highest_NQR_line_MHz": 7.84}, "Cl2": {"Vzz_1e21_V_per_m2": -7.26, "asymmetry": 0.17, "Vzz_axis": "at 89° to its shortest bond (to Ti)", "isotope": "35Cl", "quadrupole_coupling_size_MHz": 14.3, "highest_NQR_line_MHz": 7.21}}}, "structure": {"cell": {"a": 6.394, "b": 10.771, "c": 7.253, "beta": 90.89}, "sites": [["Tl", "2a", 0, 0, 0], ["Ti", "4h", 0, 0.3415, 0.5], ["Cl", "4i", 0.3714, 0, 0.7135], ["Cl", "8j", 0.1711, 0.1761, 0.3114]], "relaxed_in": "r²SCAN+U+rVV10 (U = 1.4 eV on Ti)", "starting_structure": "a calculated one from the Alexandria database"}, "ground_state": {"method": "r²SCAN+U+rVV10", "program": "dft", "energy_above_hull_meV_per_atom": 25, "magnetic_order": "ferromagnetic", "kind_of_order_is_decided_in_this_method": false}, "notes_on_the_results": {"notes": ["By Löwdin's projections, Cl1's p orbital along the axis of Vzz holds 1.92 electrons, and the two across it 1.78 each on average; Cl2's p orbital along the axis of Vzz holds 1.92 electrons, and the two across it 1.79 each on average. These counts move charge from anions to cations, so they compare only between sites with like neighbours, and to about 0.03 electron. In our tests an imbalance of under 0.2 electron followed the gradient poorly.", "The remaining notes are on the crystal's structure and ground state.", "The crystal's relaxation began in space group P-31m with 9 atoms in the primitive cell, and didn't keep that symmetry.", "The magnetic order is undecided, since the lowest states are too close to rank with confidence.", "The electrons with a U may settle in several states, and this is the lowest that a search found in this cell."]}, "run_times": {"this_property": ["r²SCAN+U+rVV10 single point with electric field gradients (9 atoms, 192 k-points, spin-polarised): 24 s on 16 vCPUs (Intel Xeon).", "r²SCAN+U+rVV10 single point (9 atoms, 192 k-points, spin-polarised): 17 s on 16 vCPUs (Intel Xeon).", "Together these used 11 vCPU-minutes."]}}